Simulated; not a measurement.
{"formula": "SrBi2O6", "space_group": "P-31m", "property": "the band gap in LAK, TASK, mTASK or HLE17, semilocal stand-ins for a hybrid", "method": {"name": "a meta-GGA made for gaps, starting from the crystal as relaxed in r²SCAN", "program": "VASP 6.6.1", "settings": {"functional": "LAK"}, "run_in": "LAK", "in_general": "Each meta-GGA is self-consistent on the ground state's structure and magnetic order, without spin–orbit coupling. In our tests against measured gaps, mean errors for s–p semiconductors and wide-gap insulators were: TASK +0.1 and −0.5 eV, mTASK +0.4 and +0.5, LAK −0.2 and −2.4, HLE17 −0.3 and −1.7, and r²SCAN −0.6 and −2.5. All were low for oxides with empty d shells, and TASK averaged −0.7 in oxides and fluorides. VASP gives the levels, and our own scripts find the band edges. Any check in GPAW calls Libxc through a wrapper of our own for LAK and HLE17, and makes some of its PAW files afresh."}, "structure": {"cell": {"a": 5.571, "c": 5.369}, "sites": [["Sr", "1a", 0, 0, 0], ["Bi", "2d", "1/3", "2/3", 0.5], ["O", "6k", 0.3706, 0, 0.2831]], "relaxed_in": "r²SCAN", "starting_structure": "a measured one from the Crystallography Open Database"}, "values": {"band_gap_in_LAK_in_eV": 1.82, "excess_of_the_least_direct_gap_over_the_band_gap_in_LAK_in_eV": 0.25}, "notes_on_the_results": {"notes": ["Band gap in LAK, by VASP, on the structure that r²SCAN gave: 1.82 eV, indirect, from a point near k = (0.33, 0.33, 0.23) to Γ. The least direct gap is 2.07 eV, at Γ. Here k is in the reciprocal axes of the conventional cell.", "Band gap in r²SCAN itself, by our DFT code in the ground state: 1.77 eV, indirect, from a point near k = (0.33, 0.33, 0.24) to Γ."]}, "run_times": {"this_calculation": ["VASP, LAK ground state and band-edge search (9 atoms, 80 k-points): 2.0 min on 16 vCPUs (AMD EPYC)."]}}